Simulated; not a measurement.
{"formula": "LaAuIn5", "space_group": "P4/mmm", "property": "plasma frequency and Fermi velocity", "method": {"name": "r²SCAN", "program": "The DFT code and BoltzTraP2 26.3.1", "known_error": "In our tests on 28 metals, its plasma frequencies missed the measured ones by 13% in the median and were mostly too high, most of all in the magnets Fe and FeSn, at 1.7 and 2.6 times the measured."}, "notes": ["BoltzTraP2 interpolated the bands from 1890 irreducible k-points. The sums over the Fermi surface are at 300 K, without spin–orbit coupling. The plasma frequency is Drude's, unscreened. All electrons are taken to have one mean free path λ, which isn't calculated. Correlations that make electrons heavier are left out."], "values": {"plasma_frequency_eV": 5.18, "rms_fermi_velocity_1e5_m_per_s": 8.16, "resistivity_times_mean_free_path_1e-16_ohm_m2": 16.0, "lowest_plasma_frequency_eV": 4.41, "highest_plasma_frequency_eV": 5.53, "resistivity_times_mean_free_path_along_best_axis_1e-16_ohm_m2": 14.3, "resistivity_times_mean_free_path_along_worst_axis_1e-16_ohm_m2": 20.7}, "structure": {"cell": {"a": 4.836, "c": 7.662}, "sites": [["La", "1a", 0, 0, 0], ["Au", "1b", 0, 0, 0.5], ["In", "1c", 0.5, 0.5, 0], ["In", "4i", 0, 0.5, 0.2975]], "relaxed_in": "r²SCAN", "starting_structure": "a calculated one from the Alexandria database"}, "ground_state": {"method": "r²SCAN", "program": "dft", "energy_above_hull_meV_per_atom": 28, "magnetic_order": "none"}, "notes_on_the_results": {"notes": ["The plasma frequency is 5.53 eV in the ab plane and 4.41 along c, with a root mean square of 5.18. On their own k-mesh, these sums have 0.40 states per eV and atom at the Fermi level.", "The resistivity times λ is 14.3 × 10⁻¹⁶ Ω m² in the ab plane and 20.7 along c, with a harmonic mean of 16.0."]}, "run_times": {"this_property": ["r²SCAN single point with band energies, 2 runs (7 atoms, 256 k-points): 15 s (bands at 50 k-points) and 19 s (bands at 126 k-points) on 4 vCPUs (AMD EPYC).", "r²SCAN single point with band energies, 7 runs (7 atoms, 256 k-points): from 9 s (bands at 320 k-points) to 27 s (bands at 1,890 k-points) on 16 vCPUs, summing to 1.7 min.", "BoltzTraP2, band interpolation and Boltzmann transport, 5 runs (7 atoms, 4 bands): from 6 s (126 irreducible k-points) to 27 s (1,890 irreducible k-points) on 4 vCPUs (AMD EPYC), summing to 57 s.", "Together these used 34 vCPU-minutes."]}}